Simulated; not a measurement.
{"material": "amorphous Al₄₉Si₄₀Sr₁₁ oxynitride with 6% N", "family": "silicate, aluminate and oxynitride glasses", "design": {"Al": 49, "Mg": 0, "Sr": 11, "La": 0, "Y": 0, "Sc": 0, "Ta": 0, "Ti": 0, "nitrogen": 6}, "nominal_atomic_percent": {"Al": 18.87, "Si": 15.4, "Sr": 4.24, "O": 57.81, "N": 3.69}, "method": "A learned potential (a NEP fitted to r²SCAN) cooled 16 melts of about 400 atoms from 3618 K at 7 K/ps in LAMMPS. Anions were kept from pairing in the melts, and any percentage of N in the name is of the anions. The densities and neighbours are the potential's, at 300 K, over the 16 that stayed amorphous. The mean coordination counts the anions around a cation, which lie within 2.4 Å of Al, 2.1 Å of Si and 3.3 Å of Sr, or 0.1 Å more for nitrogen. The neighbours are counted in the same way. The rest are means over small cells, which the potential quenched faster. r²SCAN in the DFT code relaxed the atoms without spin, in a cell whose volume the potential had set, and HSE06 was run on the result. A gap lies between a cell's highest filled and lowest empty levels at Γ, so tail and defect states count. The formation energy is from the elements' crystals and O₂ and N₂ molecules, with no correction. The quench is many orders of magnitude faster than any real melt's, and the glass has no hydrogen or pores, so a deposited film may be denser or lighter. This composition may crystallise, unmix or lose nitrogen when it is really melted.", "check_against_measurements": {"summary": "This method's density was compared with 56 measurements on bulk silicate, aluminate and oxynitride glasses, of which 23 were new after the potential's last refit. It was 4% low on average and 11% low at worst, in the only glass with Ta, and a change between two glasses was off by 3.7% (root mean square). Only one glass had Ti, and every one with nitrogen also had Mg, Sr, Sc, Y or La. The number density is the same quantity over the known mean mass, so it has the same errors. No deposited film was compared, and nor was any gap, formation energy or coordination number.", "properties": {"density": {"bar": "met", "least_change_taken_as_resolved": "8%"}, "number density": {"bar": "met", "least_change_taken_as_resolved": "8%"}}}, "density_g_per_cm3": {"mean": 2.842, "standard_error": 0.006}, "atoms_per_nm3": {"mean": 74.746, "standard_error": 0.158}, "mean_coordination": {"mean": 4.456, "standard_error": 0.011}, "formation_energy_ev_per_atom": {"mean": -2.946, "standard_error": 0.011}, "r2scan_gap_ev": {"mean": 3.908, "standard_error": 0.144}, "hse06_gap_ev": {"mean": 4.847, "standard_error": 0.148}, "each_glass_density_g_per_cm3": [2.844, 2.804, 2.854, 2.839, 2.883, 2.845, 2.831, 2.808, 2.855, 2.836, 2.827, 2.85, 2.832, 2.823, 2.852, 2.883], "neighbours": {"Al": {"O": {"number": 3.93, "distance_angstrom": 1.799}, "N": {"number": 0.259, "distance_angstrom": 1.872}}, "Si": {"O": {"number": 3.586, "distance_angstrom": 1.634}, "N": {"number": 0.416, "distance_angstrom": 1.712}}, "Sr": {"O": {"number": 7.07, "distance_angstrom": 2.724}, "N": {"number": 0.229, "distance_angstrom": 2.93}}}, "small_cells": {"asked": 6, "relaxed": 6, "with_hse06": 6, "whose_relaxation_ended_early": 0, "with_crystalline_order": 0}, "run_times": ["a learned potential's quench at 7 K/ps in LAMMPS, 4 melts to a run, 4 runs (397 to 400 atoms): 3,879 to 4,170 s each on 4 vCPUs (AMD EPYC).", "a learned potential's quench of 6 small cells in LAMMPS (78 atoms): 204 s on 4 vCPUs (AMD EPYC).", "r²SCAN relaxation, 6 runs (78 to 81 atoms): 41 to 114 s each on 16 vCPUs (AMD EPYC, Intel Xeon).", "r²SCAN single point, 6 runs (78 to 81 atoms): 5 to 19 s each on 16 vCPUs (AMD EPYC, Intel Xeon).", "HSE06 single point, 6 runs (78 to 81 atoms): 17 to 44 s each on 16 vCPUs (AMD EPYC, Intel Xeon)."]}